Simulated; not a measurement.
{"formula": "NbC", "space_group": "Fm-3m", "property": "surface energy and work function", "of": {"face": "(1 1 0)", "termination": "NbC, with NbC at 1.59 Å beneath it as cut"}, "method": {"name": "r²SCAN on a slab", "program": "dft", "known_error": "In our r²SCAN tests, work functions were 0.2 eV too low on average and up to 0.7 (37 faces of 16 crystals), and five elements' mean surface energies within 21% of measurement; compounds' are untested."}, "notes": ["The surface stress is rough: in our test on one face of a metal, it went from 0.8 to 1.9 N/m with the mesh and the thickness.", "The cut breaks 42.2 Nb–Nb (3.17 Å) and 28.2 Nb–C (2.24 Å) bonds per nm², for the two new faces together.", "The slab is bare and stoichiometric. A learned potential (PET-OMat) chose its cut and starting positions, from which r²SCAN relaxed it. A reconstruction may have been missed, and no other thickness was tried."], "values": {"surface_energy_J_per_m2": 3.17, "work_function_eV": 3.79, "tensile_surface_stress_averaged_over_directions_N_per_m": 1.8, "outer_atoms_move_out_from_slab_middle_A": {"Nb": -0.19, "C": -0.01}}, "measured": ["Measured on NbC (Fm-3m): mean surface energy 2.35 J/m².", "Measured on NbC (Fm-3m): work function 3.8 eV.", "Measured on NbC (Fm-3m): work function 4.02 eV (298 K)."], "structure": {"cell": {"a": 4.482}, "sites": [["Nb", "4a", 0, 0, 0], ["C", "4b", 0.5, 0.5, 0.5]], "relaxed_in": "r²SCAN", "starting_structure": "a measured one from the Crystallography Open Database", "slab": {"atoms": 20, "thickness_A": 15.8, "surface_cell": {"a": 3.17, "b": 4.48, "gamma": 90.0}}}, "ground_state": {"method": "r²SCAN", "program": "dft", "energy_above_hull_meV_per_atom": 5, "magnetic_order": "none"}, "notes_on_the_results": {"notes": ["Another cut of this face gives 2.34 J/m²."]}, "run_times": {"this_property": ["The learned potential PET-OMat, screening and relaxations of candidate slabs, 3 runs (at most 112 atoms): from 19 s (1 face) to 50 s (7 faces) on 16 vCPUs (AMD EPYC), summing to 93 s.", "r²SCAN relaxation in a fixed cell, 4 runs (cell with vacuum): from 13 s (14 atoms, 144 k-points, 4 steps) to 2.7 min (40 atoms, 54 k-points, 5 steps) on 16 vCPUs, summing to 5.8 min.", "r²SCAN single point, 5 runs: from 12 s (14 atoms, 324 k-points, cell with vacuum) to 53 s (4 atoms, 4,797 k-points) on 4 vCPUs, summing to 2.0 min.", "r²SCAN single point, 3 runs (cell with vacuum): from 24 s (20 atoms, 234 k-points) to 53 s (40 atoms, 117 k-points) on 16 vCPUs, summing to 1.8 min.", "Together these used 2.6 vCPU-hours.", "These runs were for 4 cuts of its faces together."]}}